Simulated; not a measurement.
{"formula": "BaSr4O5", "space_group": "C2/m", "property": "surface energy and band edges", "of": {"face": "(1 0 1)", "termination": "BaSr4O5, with BaSr4O5 at 2.62 Å beneath it as cut"}, "method": {"name": "r²SCAN on a slab, with HSE06 for the band edges that are marked so", "program": "dft", "known_error": "In our tests on ten faces, ionisation energies were on average 0.4 eV off in HSE06 and 0.8 in r²SCAN, and up to 1.1 and 1.7 too low (MgO), and seven faces' affinities 0.3 and 0.4 eV off on average, and up to 0.9 and 1.2; the surface energy is untested."}, "notes": ["The band edges are the crystal's own, and leave out the face's states in the gap.", "The cut breaks 11.7 Sr–O (2.52 to 2.67 Å) and 2.9 Ba–O (2.69 Å) bonds per nm², for the two new faces together.", "The slab is bare and stoichiometric. A learned potential (PET-OMat) chose its cut and starting positions, from which r²SCAN relaxed it, with its middle held. A reconstruction may have been missed.", "The remaining notes are on the crystal's structure and ground state.", "The gap in r²SCAN is typically 20 to 30% too narrow, by our tests."], "caution": "Some of these results are doubtful; see the notes after them.", "structure": {"cell": {"a": 12.295, "b": 3.698, "c": 9.095, "beta": 119.55}, "sites": [["Ba", "2a", 0, 0, 0], ["Sr", "4i", 0.1982, 0, 0.7963], ["Sr", "4i", 0.399, 0, 0.5952], ["O", "2c", 0, 0, 0.5], ["O", "4i", 0.2038, 0, 0.309], ["O", "4i", 0.3943, 0, 0.108]], "relaxed_in": "r²SCAN", "starting_structure": "a calculated one from the Alexandria database", "slab": {"atoms": 60, "thickness_A": 15.7, "surface_cell": {"a": 3.7, "b": 18.55, "gamma": 90.0}}}, "values": {"surface_energy_J_per_m2": 0.56, "ionisation_energy_eV": 3.88, "electron_affinity_eV": 0.47, "ionisation_energy_hse06_eV": 4.5, "electron_affinity_hse06_eV": 0.1, "gap_at_face_eV": 2.91, "filled_surface_states_above_valence_top_eV": 0.23, "empty_surface_states_below_conduction_bottom_eV": 0.28, "tensile_surface_stress_averaged_over_directions_N_per_m": 1.7, "outer_atoms_move_out_from_slab_middle_A": {"O": -0.11, "Sr": -0.06, "Ba": 0.09}}, "ground_state": {"method": "r²SCAN", "program": "dft", "energy_above_hull_meV_per_atom": 17, "magnetic_order": "none"}, "notes_on_the_results": {"notes": ["The lowest of the face's empty states lies only 0.74 eV under the vacuum level, and so may reach well outside the face."]}, "run_times": {"this_property": ["The learned potential PET-OMat, first guess at the structure, which DFT may not use (10 atoms): 8 s on 4 vCPUs (AMD EPYC).", "The learned potential PET-OMat, screening and relaxations of candidate slabs, 3 runs (at most 128 atoms): from 40 s (1 face) to 3.1 min (18 faces) on 16 vCPUs, summing to 4.5 min.", "r²SCAN relaxation in a fixed cell (40 atoms, 4 k-points, cell with vacuum, 4 steps): 83 s on 4 vCPUs (Intel Xeon Platinum 8488C).", "r²SCAN single point, 3 runs: from 11 s (10 atoms, 90 k-points) to 83 s (40 atoms, 9 k-points, cell with vacuum) on 4 vCPUs (Intel Xeon), summing to 1.8 min.", "r²SCAN relaxation in a fixed cell, 5 runs (cell with vacuum): from 23 s (40 atoms, 5 k-points, 4 steps) to 74 s (90 atoms, 4 k-points, 7 steps) on 16 vCPUs (Intel Xeon), summing to 3.9 min.", "r²SCAN single point, 7 runs (cell with vacuum): from 14 s (40 atoms, 12 k-points) to 56 s (60 atoms, 12 k-points) on 16 vCPUs, summing to 3.8 min.", "r²SCAN single point, 2 runs: 19 s (10 atoms, 78 k-points) and 61 s (40 atoms, 4 k-points, cell with vacuum) on 4 vCPUs (Intel Xeon).", "r²SCAN single point with band energies, 3 runs (cell with vacuum): from 47 s (60 atoms, 9 k-points, bands at 20 k-points) to 86 s (60 atoms, 12 k-points, bands at 15 k-points) on 16 vCPUs, summing to 3.1 min.", "r²SCAN single point with band energies, 2 runs (10 atoms, bands at 1 k-point): 8 s (54 k-points) and 11 s (30 k-points) on 4 vCPUs (Intel Xeon).", "HSE06 single point with band energies (10 atoms, 30 k-points, bands at 3 k-points): 12 s on 16 vCPUs (Intel Xeon).", "HSE06 single point, 3 runs (4 k-points, cell with vacuum): from 31 s to 2.0 min (both of those: 40 atoms) on 16 vCPUs, summing to 4.3 min.", "Together these used 5.6 vCPU-hours.", "These runs were for 3 cuts of its faces together."]}}